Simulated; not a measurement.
{"formula": "LaRu4Sb12", "space_group": "Im-3", "property": "surface energy and work function", "of": {"face": "(2 1 1)", "terminations": ["Sb, with LaRu (out of LaRu2) at 0.09 Å and Sb at 0.19 Å beneath it as cut", "Ru (out of LaRu2), with Sb at 0.61 Å beneath it as cut"]}, "method": {"name": "r²SCAN on a slab", "program": "dft", "known_error": "In our r²SCAN tests, work functions were 0.2 eV too low on average and up to 0.7 (37 faces of 16 crystals), and five elements' mean surface energies within 21% of measurement; compounds' are untested."}, "notes": ["The surface stress is rough: in our test on one face of a metal, it went from 0.8 to 1.9 N/m with the mesh and the thickness.", "The cut isn't flat, but goes round some atoms.", "The slab's two sides differ, so its energy and stress are their means, and any pair of numbers is in the order of the terminations.", "The slab is bare and stoichiometric. A learned potential (PET-OMat) chose its cut and starting positions, from which r²SCAN relaxed it, with its middle held. A reconstruction may have been missed, and no other thickness was tried.", "The values leave out spin–orbit coupling."], "structure": {"cell": {"a": 9.337}, "sites": [["La", "2a", 0, 0, 0], ["Ru", "8c", 0.25, 0.25, 0.25], ["Sb", "24g", 0, 0.1582, 0.3413]], "relaxed_in": "r²SCAN", "starting_structure": "a calculated one from the Materials Project", "slab": {"atoms": 51, "thickness_A": 11.4, "surface_cell": {"a": 8.09, "b": 13.2, "gamma": 90.0}}}, "values": {"mean_surface_energy_J_per_m2": 1.16, "work_function_eV": [4.25, 4.49], "mean_tensile_surface_stress_averaged_over_directions_N_per_m": 0.3, "outer_atoms_move_out_from_slab_middle_A": [{"Sb": -0.18}, {"Ru": -0.21}]}, "ground_state": {"method": "r²SCAN", "program": "dft", "energy_above_hull_meV_per_atom": 0, "magnetic_order": "none"}, "notes_on_the_results": {"notes": ["The cut breaks 7.5 Ru–Sb (2.63 Å), 4.7 La–Sb (3.51 Å) and 3.7 Sb–Sb (2.95 to 2.96 Å) bonds per nm², for the two new faces together.", "Another cut of this face gives 1.14 J/m², as the mean of its two sides.", "The remaining notes are on the crystal's structure and ground state.", "The ground state's Fermi level lies about 0.7 eV below a gap of about 0.4 eV, with 1 hole between them for every 17 atoms."]}, "run_times": {"this_property": ["The learned potential PET-OMat, first guess at the structure, which DFT may not use (17 atoms): 7 s on 4 vCPUs (Intel Xeon).", "The learned potential PET-OMat, screening and relaxations of candidate slabs, 3 runs (at most 112 atoms): from 96 s (1 face) to 3.5 min (8 faces) on 16 vCPUs (AMD EPYC), summing to 7.0 min.", "r²SCAN relaxation in a fixed cell, 5 runs (cell with vacuum): from 82 s (34 atoms, 25 k-points, 7 steps) to 2.7 min (51 atoms, 15 k-points, 6 steps) on 16 vCPUs, summing to 12 min.", "r²SCAN single point, 9 runs: from 52 s (17 atoms, 504 k-points) to 3.0 min (51 atoms, 35 k-points, cell with vacuum) on 16 vCPUs, summing to 17 min.", "Together these used 9.6 vCPU-hours.", "These runs were for 5 cuts of its faces together."]}}